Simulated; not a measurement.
{"formula": "MoCr5", "space_group": "Cmmm", "property": "magnetic moments under pressure", "method": {"name": "r²SCAN, from cells of slightly less and more volume with the shape and atoms relaxed, at 0 K", "program": "dft", "known_error": "In our tests of r²SCAN on three strongly magnetic metals, the net moment's fall with pressure was within 12% of the measured one in two of them, but three times too small in YFe₂, and in 29 crystals whose d ln m/d ln V was 1 or more, another meta-GGA found no magnetic order in half, and typically differed by a factor of two in the rest."}, "notes": ["r²SCAN can give V, Cr or Mn moments that are too large, or that the real metal lacks, and may then make it far too soft. In one test, on ten metals in which a third or more of the atoms were of those elements and had at least 1 μB, three bulk moduli were 24 to 43% below the measured ones, and the rest within 18%.", "The remaining notes are on the crystal's structure and ground state.", "r²SCAN puts the magnetic metals Cr, Fe and Co too low in energy beside many of their compounds, so one that has been made can seem unstable, most of all where that element is among its competing phases.", "r²SCAN can give a metal moments that are too large, or that the real one lacks, and can choose the wrong order.", "r²SCAN's large moments on Cr made several metals' volumes over 5% too large in our tests."], "structure": {"cell": {"a": 4.219, "b": 12.688, "c": 2.993}, "sites": [["Mo", "2a", 0, 0, 0], ["Cr", "2c", 0.5, 0, 0.5], ["Cr", "4i", 0, 0.3311, 0], ["Cr", "4j", 0, 0.1672, 0.5]], "relaxed_in": "r²SCAN", "starting_structure": "a calculated one from the Alexandria database"}, "values": {"log_moment_slope_with_log_volume": 2.06, "hydrostatic_bulk_modulus_GPa": 126}, "ground_state": {"method": "r²SCAN", "program": "dft", "energy_above_hull_meV_per_atom": 80, "magnetic_order": "ferrimagnetic"}, "notes_on_the_results": {"notes": ["With 2% less and more volume (steps of 0.02 in ln V), and the shape and atoms relaxed, in the same magnetic order, the pressure changes by +2.62 and −2.41 GPa, which is a bulk modulus of 126 GPa. Each 1% of volume changes a by 0.33%, b by 0.33% and c by 0.34%.", "The integral of the spin density's size, which is 2.30 μB per atom, changes by −4.22% when squeezed and by +4.01% when stretched, so d ln m/d ln V is 2.06. The net moment changes by +0.001 and +0.002 μB per formula unit."]}, "run_times": {"this_property": ["r²SCAN relaxation in a fixed cell, 6 runs (6 atoms, 1,080 k-points, spin-polarised): from 14 s (1 step) to 32 s (4 steps) on 16 vCPUs (Intel Xeon), summing to 2.2 min."]}}